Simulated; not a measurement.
{"formula": "Ti3Te4", "space_group": "C2/m", "property": "lattice thermal conductivity", "of": {"temperature_K": 300}, "method": {"name": "harmonic phonons by finite displacements in r²SCAN+rVV10", "program": "The DFT code for the forces and phonopy 4.13 for the interpolation, with our own scripts for the force constants and sums"}, "notes": ["The electrons are smeared by 0.15 eV, which weakens any anomaly that comes from the Fermi surface.", "The k-points can move a metal's low modes far: in our tests a denser mesh raised one by half in one metal, and made a large imaginary one real in another.", "The spectrum is that of this magnetic state, and weak moments that the real metal lacks could hide an instability.", "r²SCAN can invent an imaginary mode in a magnetic metal: in our test it gave a stable ferromagnet (hcp Co) a large one, in two programs.", "Wavevectors q are in the reciprocal axes of the conventional cell.", "The values leave out spin–orbit coupling.", "The remaining notes are on the crystal's structure and ground state.", "r²SCAN+rVV10 can give a metal moments that are too large, or that the real one lacks, and can choose the wrong order."], "caution": "Some of these results are doubtful; see the notes after them.", "values": {"conductivity_W_per_m_K": null}, "structure": {"cell": {"a": 14.501, "b": 3.855, "c": 6.981, "beta": 117.95}, "sites": [["Ti", "2a", 0, 0, 0], ["Ti", "4i", 0.2505, 0, 0.298], ["Te", "4i", 0.1091, 0, 0.4516], ["Te", "4i", 0.3635, 0, 0.0312]], "relaxed_in": "r²SCAN+rVV10", "starting_structure": "a calculated one from the Materials Project"}, "ground_state": {"method": "r²SCAN+rVV10", "program": "dft", "energy_above_hull_meV_per_atom": 0, "magnetic_order": "ferrimagnetic"}, "notes_on_the_results": {"notes": ["No conductivity was calculated, since the Boltzmann equation needs every phonon to be real.", "Harmonic force constants are symmetric, but those from this crystal's frozen waves depart from that by up to 2.5 eV/Å², where under 0.01 is usual. So the waves' forces are unsound, perhaps because the electrons didn't keep one state as the atoms moved, and they don't show whether the crystal would distort. None of the spectrum's numbers counts as a value.", "The imaginary modes weren't calculated again with more k-points, although too few can make one where the bands are steep.", "There are imaginary modes at 4 of the 6 wavevectors that were calculated. The lowest calculated mode is 238i cm⁻¹ at q = (1/2, 1/2, 1/2). It has 51% of its kinetic energy on Ti and 49% on Te. Ti moves furthest."], "on_the_method": {"known_error": "This calculation's forces are unsound, so the errors that the method had in our tests don't apply to it."}}, "run_times": {"this_property": ["r²SCAN+rVV10 single point, 65 runs (spin-polarised): from 32 s (7 atoms, 512 k-points) to 7.0 min (14 atoms, 256 k-points) on 16 vCPUs (AMD EPYC), summing to 4.1 h.", "phonopy, phonon spectrum and thermal properties from given force constants (7 atoms): 2 s on 4 vCPUs (AMD EPYC).", "phonopy, phonon density of states from given force constants (7 atoms): 1 s on 4 vCPUs (AMD EPYC).", "Together these used 66 vCPU-hours."]}}